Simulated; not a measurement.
{"formula": "La2SiO5", "space_group": "P2_1/c", "property": "core-level binding energy in X-ray photoemission", "of": {"line": "La 3d5/2"}, "method": {"name": "HSE06 without the valence electrons' spin–orbit coupling, with a core electron taken out of one atom in a supercell of 64 atoms, and the valence electrons relaxed (ΔSCF)", "program": "dft", "known_error": "In our tests without moments, this calculation in HSE06 put 15 measured lines of elements past Ti too low by 0.4 to 2.8 eV, so only differences between one element's crystals should be set against measurements."}, "notes": ["The hole leaves the supercell charged. The DFT code adds 0.58 eV for its periodic images, with the electrons' permittivity of 3.6 to 3.7 that it gives in r²SCAN.", "Counted from the valence band's top, an energy tells as much of that top as of the atom's charge, and a spectrum that is counted from the Fermi level would lie higher.", "A real line of La is often split, since a hole can change the filling of the f shell or couple to it, and this gives only one energy for it.", "The sites of La are numbered as the structure lists them, and a value without a site is the mean over its atoms.", "The energies are the calculation's own, with no measured line to set their scale. In the supercell, the DFT code's search for a lower state of the electrons was off. Satellites, vibrations and surfaces are left out.", "The remaining notes are on the crystal's structure and ground state.", "The gap in r²SCAN is typically 20 to 30% too narrow, by our tests."], "caution": "The crystal's structure or ground state is in some doubt; see the notes after the results.", "structure": {"cell": {"a": 9.307, "b": 7.591, "c": 7.023, "beta": 108.86}, "sites": [["La", "4e", 0.0106, 0.125, 0.233], ["La", "4e", 0.3895, 0.1566, 0.0947], ["Si", "4e", 0.299, 0.5755, 0.0421], ["O", "4e", 0.112, 0.1269, 0.9531], ["O", "4e", 0.1207, 0.6313, 0.9944], ["O", "4e", 0.2916, 0.0725, 0.3674], ["O", "4e", 0.3656, 0.0372, 0.7515], ["O", "4e", 0.4087, 0.7412, 0.0529]], "relaxed_in": "r²SCAN", "starting_structure": "a calculated one from the Materials Project"}, "values": {"binding_energy_from_the_valence_band_top_eV": 827.07, "binding_energy_from_the_valence_band_top_by_site_eV": {"La1": 826.91, "La2": 827.22}, "counted_from": "the valence band's top"}, "ground_state": {"method": "r²SCAN", "program": "dft", "energy_above_hull_meV_per_atom": 0, "magnetic_order": "none"}, "notes_on_the_results": {"notes": ["The same calculation in plain r²SCAN gives a mean of 829.52 eV. Part of that difference is the core's own, and alike in all of the element's crystals.", "The energies include +0.07 eV, by which a finer search of the k-points moves their zero in the ground state's own functional.", "The remaining notes are on the crystal's structure and ground state.", "Learned potentials relaxed some other structures of this formula and put them higher, and DFT didn't calculate them, so one may still be lower."]}, "run_times": {"this_property": ["HSE06 single point (32 atoms, 18 k-points): 43 s on 16 vCPUs (AMD EPYC).", "r²SCAN DFPT permittivity and Born charges with their ground state (32 atoms, 24 k-points, further k-points of its own for the field's response): 19 s on 16 vCPUs (AMD EPYC).", "pydefect, image-charge correction: 2 s on 4 vCPUs (AMD EPYC).", "HSE06 ΔSCF core-level binding energy from a ground state and a spin-polarised core-hole run, 2 runs (64 atoms, 9 k-points): 54 min to 5.2 h each on 32 vCPUs (AMD EPYC).", "r²SCAN single point (32 atoms, 18 k-points): 14 s on 4 vCPUs (AMD EPYC).", "r²SCAN ΔSCF core-level binding energy from a ground state and a spin-polarised core-hole run, 2 runs (64 atoms, 9 k-points): 1.8 to 2.6 min each on 16 vCPUs (AMD EPYC).", "Together these used 196 vCPU-hours."]}}